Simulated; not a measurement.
{"formula": "SbP3Se9", "space_group": "Cc", "property": "spin–orbit splittings at the band edges", "method": {"name": "r²SCAN with spin–orbit coupling", "program": "dft", "known_error": "In our tests on 11 semiconductors with no atom heavier than tellurium, r²SCAN's split-off energies were typically 5% under the measured ones (in Carrier and Wei, arXiv:cond-mat/0403409), while its gaps are usually too narrow, and its spin splittings have had only one test against measurement (Sakano et al., arXiv:1205.3005)."}, "notes": ["The bands, and so the gap, were made self-consistent with spin–orbit coupling, with no atom moved.", "Coordinates of k are in the reciprocal axes of the conventional cell.", "The remaining notes are on the crystal's structure and ground state.", "The gap in r²SCAN+rVV10 is typically 20 to 30% too narrow, by our tests."], "caution": "The crystal's structure or ground state is in some doubt; see the notes after the results.", "values": {"r²SCAN_gap_without_the_coupling_eV": 1.37, "r²SCAN_gap_with_the_coupling_eV": 1.3, "valence_top_at": "near k = (0.03, 0.61, 0)", "conduction_bottom_at": "near k = (1.08, 0, −0.33)", "valence_spin_splitting_meV": 31, "conduction_spin_splitting_meV": 64}, "structure": {"cell": {"a": 18.983, "b": 8.988, "c": 11.901, "beta": 129.93}, "sites": [["Sb", "4a", 0, 0.1498, 0], ["P", "4a", 0.0833, 0.3994, 0.8006], ["P", "4a", 0.1617, 0.1481, 0.6993], ["P", "4a", 0.2743, 0.4131, 0.6509], ["Se", "4a", 0.021, 0.4669, 0.5846], ["Se", "4a", 0.1427, 0.3789, 0.4193], ["Se", "4a", 0.1785, 0.0992, 0.2347], ["Se", "4a", 0.1992, 0.229, 0.9154], ["Se", "4a", 0.293, 0.1742, 0.7303], ["Se", "4a", 0.2776, 0.4057, 0.268], ["Se", "4a", 0.3875, 0.4281, 0.6378], ["Se", "4a", 0.4665, 0.1794, 0.2868], ["Se", "4a", 0.5021, 0.3921, 0.8946]], "relaxed_in": "r²SCAN+rVV10", "starting_structure": "a calculated one from the Alexandria database"}, "ground_state": {"method": "r²SCAN+rVV10", "program": "dft", "energy_above_hull_meV_per_atom": 104, "magnetic_order": "none"}, "notes_on_the_results": {"notes": ["Without the coupling, neither edge is a threefold level that lies clear of the other bands, so no split-off energy is given.", "Spins at the valence edge: the band's two branches lie 31 meV apart. The edge is a valley away from the k-points at which time reversal makes them meet, so it has no linear coefficient. Of such points the band comes nearest to the edge at the zone-boundary point k = (0.5, 0.5, 0), 34 meV lower, near which its branches part by 2αk, with α of 0.33 eV Å roughly along [1 −1 3], 0.10 along [3 −2 0], and next to nothing at right angles to both.", "Spins at the conduction edge: the band's two branches lie 64 meV apart. The edge lies 0.141 Å⁻¹ from the zone-boundary point k = (1, 0, −0.5), where time reversal makes them meet, and 51 meV lower than the band there. The mean of the two branches is lower at the edge too, and without the coupling the edge already lies 0.14 Å⁻¹ from that point. So it has been moved by something besides the splitting, and no linear coefficient describes it. Close to that point the band's branches part by 2αk, with α of 0.76 eV Å roughly along [2 0 3], 0.15 along [2 0 −3], and next to nothing at right angles to both, which doesn't count as the edge's.", "The remaining notes are on the crystal's structure and ground state.", "The crystal's relaxation moved far from the starting structure."]}, "run_times": {"this_property": ["r²SCAN single point (26 atoms, 16 k-points): 60 s on 4 vCPUs (Intel Xeon).", "r²SCAN single point (26 atoms, 60 k-points): 14 s on 16 vCPUs (AMD EPYC).", "r²SCAN single point with band energies, 3 runs (26 atoms, 16 k-points): from 55 s (bands at 60 k-points) to 59 s (bands at 41 k-points) on 16 vCPUs (Intel Xeon), summing to 2.8 min.", "r²SCAN+SOC single point with band energies (26 atoms, 16 k-points, with a search for the band edges over many further k-points): 4.2 min on 16 vCPUs (Intel Xeon).", "Together these used 2.0 vCPU-hours."]}}